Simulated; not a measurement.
{"formula": "ScCr2B6", "space_group": "P6/mmm", "property": "electric field gradients and quadrupole couplings", "method": {"name": "r²SCAN", "program": "dft", "known_error": "In our tests on 74 crystals, none a known magnet or with a U, 83 quadrupole couplings lay typically 10% from the measured ones, but small ones can be far off, and in four salts with nearly degenerate d orbitals Fe's Mössbauer splittings were mostly 1.6 to 3 times too large."}, "notes": ["The gradients are for atoms at rest. Vzz is the tensor's principal value of largest size. A coupling is the size of eQVzz/h, for the isotope's tabulated quadrupole moment Q (Stone, IAEA, INDC(NDS)-0833, 2021).", "The gradients are those of the magnetic state, whose order, uneven filling of the orbitals or slight distortion can give a site a gradient or an asymmetry that the structure's symmetry forbids. Where it makes a site's atoms differ, the largest is given. An NQR line leaves out the hyperfine field of that order, which would split it.", "The remaining notes are on the crystal's structure and ground state.", "r²SCAN puts the magnetic metals Cr, Fe and Co too low in energy beside many of their compounds, so one that has been made can seem unstable, most of all where that element is among its competing phases.", "r²SCAN can give a metal moments that are too large, or that the real one lacks, and can choose the wrong order."], "caution": "Some of these results are doubtful; see the notes after them.", "values": {"sites": {"Sc": {"Vzz_1e21_V_per_m2": 0.13, "asymmetry": 0.0, "isotope": "45Sc", "quadrupole_coupling_size_MHz": 0.696, "highest_NQR_line_MHz": 0.149}, "Cr": {"Vzz_1e21_V_per_m2": 1.99, "asymmetry": 0.0, "isotope": "53Cr", "quadrupole_coupling_size_MHz": 7.21, "highest_NQR_line_MHz": 3.6}, "B": {"Vzz_1e21_V_per_m2": -0.69, "asymmetry": 0.83, "Vzz_axis": "at right angles to c (towards a neighbouring B)", "isotope": "11B", "quadrupole_coupling_size_MHz": 0.682, "highest_NQR_line_MHz": 0.378}}}, "structure": {"cell": {"a": 5.203, "c": 3.234}, "sites": [["Sc", "1a", 0, 0, 0], ["Cr", "2c", "1/3", "2/3", 0], ["B", "6k", 0.3386, 0, 0.5]], "relaxed_in": "r²SCAN", "starting_structure": "a calculated one from the Alexandria database"}, "ground_state": {"method": "r²SCAN", "program": "dft", "energy_above_hull_meV_per_atom": 52, "magnetic_order": "ferromagnetic"}, "notes_on_the_results": {"notes": ["By Löwdin's projections, B's p orbital along the axis of Vzz holds 0.90 electrons, and the two across it 0.87 each on average. These counts move charge from anions to cations, so they compare only between sites with like neighbours, and to about 0.03 electron. In our tests an imbalance of under 0.2 electron followed the gradient poorly.", "At Sc and Cr, a coarser mesh of k-points may change the gradient by up to a quarter, or by 0.04 × 10²¹ V/m² where it is small.", "Where the asymmetry is near 1, Vzz's sign and axis say little."]}, "run_times": {"this_property": ["r²SCAN single point with electric field gradients, 2 runs (9 atoms, spin-polarised): 16 s (2,880 k-points) and 30 s (6,400 k-points) on 16 vCPUs (AMD EPYC).", "r²SCAN single point (9 atoms, 1,500 k-points, spin-polarised): 42 s on 4 vCPUs (AMD EPYC).", "Together these used 15 vCPU-minutes."]}}